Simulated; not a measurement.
{"formula": "CsGdHgSe3", "space_group": "Cmcm", "property": "relaxed structure and ground state", "method": {"name": "optB86b-vdW", "program": "VASP 6.6.1", "in_general": "The crystal is relaxed with density functional theory in VASP, a plane-wave PAW code, using optB86b-vdW, a nonlocal van der Waals functional, with spin. DFT starts from a learned potential's guess (PET-MAD or PET-OMat) where that lies near the starting structure, and from the starting structure too where the guess goes far. A few collinear magnetic orders are tried wherever a moment survives, and the relaxation keeps the starting symmetry unless such an order lowers it. All this is at 0 K, for perfectly ordered crystals, without zero-point energy, spin–orbit coupling or a Hubbard U. VASP gives the energies, forces and stresses, and our own optimiser moves the atoms and the cell, with the stress corrected for the finite cutoff."}, "structure": {"cell": {"a": 4.279, "b": 15.808, "c": 11.082}, "sites": [["Cs", "4c", 0, 0.255, 0.25], ["Gd", "4a", 0, 0, 0], ["Hg", "4c", 0, 0.5466, 0.25], ["Se", "4c", 0, 0.9372, 0.25], ["Se", "8f", 0, 0.3762, 0.5408]], "relaxed_in": "optB86b-vdW", "starting_structure": "a measured one from the Crystallography Open Database", "before_relaxation": {"space_group": "Cmcm", "cell": {"a": 4.276, "b": 15.877, "c": 11.114}, "sites": [["Cs", "4c", 0, 0.2566, 0.25], ["Gd", "4a", 0, 0, 0], ["Hg", "4c", 0, 0.546, 0.25], ["Se", "4c", 0, 0.9392, 0.25], ["Se", "8f", 0, 0.3772, 0.544]]}}, "values": {"volume_Å3_per_atom": 31.23, "density_g_per_cm3": 6.45, "formation_energy_eV_per_atom": -1.288, "band_gap_eV": 1.28, "least_direct_gap_eV": 1.28, "magnetic_order": "antiferromagnetic", "net_spin_moment_μB_per_formula_unit": 0.0, "largest_atomic_spin_moment_μB": 6.88}, "measured": ["Measured at 153 K: a = 4.276 Å, b = 15.877 Å and c = 11.114 Å (Mitchell et al., Inorganic Chemistry, 2003; COD 4313801). The relaxed volume is 0.7% smaller. In the measured cell, the relaxed fractional coordinates put every atom within 0.04 Å of its measured place."], "notes_on_the_results": {"notes": ["Relaxed CsGdHgSe₃: space group Cmcm, 12 atoms in the primitive cell, 31.23 Å³ per atom, 6.45 g/cm³", "Neighbours: Cs has 8 Se (2 at 3.59, 2 at 3.75 and 4 at 3.78 Å). Gd has 6 Se (4 at 2.93 and 2 at 2.94 Å) [GdSe₆ octahedron, angles 85 to 95°]. Hg has 4 Se (2 at 2.62 and 2 at 2.75 Å) [HgSe₄ tetrahedron, angles 102 to 124°]. Se1 has 2 Hg at 2.75 Å, 2 Gd at 2.94 Å and 2 Cs at 3.59 Å. Se2 has 1 Hg at 2.62 Å, 2 Gd at 2.93 Å and 3 Cs (1 at 3.75 and 2 at 3.78 Å). The shortest Gd–Hg distance is 3.58 Å and Cs–Hg 3.93 Å.", "Formation energy: −1.288 eV per atom, from bcc Cs (space group Im-3m), hcp Gd (space group P6_3/mmc, antiferromagnetic in optB86b-vdW, unlike the real metal), β-Hg (space group I4/mmm; optB86b-vdW puts this form 20 meV per atom lower than α-Hg) and trigonal Se (space group P3_121).", "Magnetism: antiferromagnetic, with no net moment. Spins are opposed in all of the Gd–Gd pairs at 4.28 Å and in half at 5.54 Å. The spins form (111) layers 1.9 Å apart, two up and two down. The pairs that Se bridges at over 140° are Gd–Se–Gd at 5.54 Å (141°), half opposed. The moments within atomic spheres, whose radii are about 0.4 of each atom's shortest bond and so grow with it, are Gd ±6.88 μB.", "This is the lowest state found from nine collinear starts. On the structure relaxed from parallel spins, rougher runs with fewer k-points give the states these energies in meV per Gd, by the share of Gd–Gd pairs that are opposed: this order (all at 4.28 Å, half at 5.54 Å and half at 8.19 Å), −5.5; all at 4.28 Å, all at 5.54 Å and half at 8.19 Å, −5.2; all at 4.28 Å, none at 5.54 Å and half at 8.19 Å, −3.5; none at 4.28 Å, all at 5.54 Å and all at 8.19 Å, −2.1; parallel, 0. With the full k-points, and relaxed only where that promised a gain, this state lies 3.9 meV per Gd below parallel spins. Relaxing this order promised next to no gain, so its structure is the one to which the parallel start relaxed. The list leaves out further states, from −2.0 up.", "Band gap (optB86b-vdW): 1.28 eV, direct. That is in the zone of the magnetic cell, which is twice as large as the crystal's primitive cell and folds its bands."]}, "run_times": {"this_calculation": ["VASP, optB86b-vdW single point, 7 runs (12 atoms, spin-polarised): from 80 s (16 k-points, light settings) to 8.5 min (80 k-points) on 16 vCPUs (AMD EPYC), summing to 24 min.", "VASP, optB86b-vdW single point, 10 runs (24 atoms, spin-polarised): from 3.7 min (8 k-points, light settings) to 20 min (40 k-points) on 32 vCPUs (AMD EPYC), summing to 96 min.", "The learned potential PET-OMat, finite-difference Hessian to precondition DFT's relaxation, 2 runs: 13 s (12 atoms) and 15 s (24 atoms) on 4 vCPUs (AMD EPYC).", "VASP, optB86b-vdW relaxation (12 atoms, 20 k-points, spin-polarised, 4 steps): 7.0 min on 16 vCPUs (AMD EPYC).", "VASP, optB86b-vdW relaxation (24 atoms, 8 k-points, spin-polarised, 3 steps): 24 min on 32 vCPUs (AMD EPYC).", "VASP, optB86b-vdW single point with band energies (24 atoms, 40 k-points, bands at 78 k-points, spin-polarised): 29 min on 32 vCPUs (AMD EPYC).", "Together these used 87 vCPU-hours."]}}